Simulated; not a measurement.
{"formula": "Ac5Mo2O12", "space_group": "C2/m", "property": "Bader charges", "method": {"name": "r²SCAN+U (U = 2.7 eV on Mo), with Bader's analysis of the density", "program": "our DFT code", "known_error": "In our tests on over 100 crystals, our DFT code's and VASP's mean charges of an element differed by 0.01 e in the median, and by about 0.3 e at most, in perchlorates, where our DFT code's match a calculation with all the electrons."}, "notes": ["Sites are numbered by element in the order of the structure's list, and are given only where an element's atoms differ by 0.05 e or more.", "A Bader charge is not an oxidation state: in a salt it's usually smaller, and in an alloy it also counts how the atoms share the space.", "Our own script averages the atoms' charges, and gives any maximum of the density on a bond between two like atoms of a non-metal or metalloid to those atoms.", "Electrons between the atoms, as in an electride, count as an atom's unless the density has a maximum there.", "The values leave out spin–orbit coupling.", "The remaining notes are on the crystal's structure and ground state.", "r²SCAN+U can choose the wrong magnetic order, or give one to a crystal that really has none."], "caution": "The crystal's structure or ground state is in some doubt; see the notes after the results.", "structure": {"cell": {"a": 13.236, "b": 6.347, "c": 8.02, "beta": 107.08}, "sites": [["Ac", "2a", 0, 0, 0], ["Ac", "4i", 0.3065, 0, 0.6651], ["Ac", "4i", 0.3114, 0, 0.1431], ["Mo", "4h", 0, 0.2414, 0.5], ["O", "4i", 0.0011, 0, 0.6647], ["O", "4i", 0.4979, 0, 0.6652], ["O", "8j", 0.1555, 0.2485, 0.0808], ["O", "8j", 0.1537, 0.2653, 0.5753]], "relaxed_in": "r²SCAN+U (U = 2.7 eV on Mo)", "starting_structure": "a calculated one from the Alexandria database"}, "values": {"mean_charges_e": {"Ac": 2.28, "Mo": 2.44, "O": -1.36}, "charges_of_unlike_sites_e": {"Ac1": 2.31, "Ac2": 2.3, "Ac3": 2.25, "O1": -1.24, "O2": -1.32, "O3": -1.47, "O4": -1.32}, "mean_basin_volumes_Å3": {"Ac": 22.5, "Mo": 10.4, "O": 15.7}}, "ground_state": {"method": "r²SCAN+U", "program": "our DFT code", "energy_above_hull_meV_per_atom": 7, "magnetic_order": "antiferromagnetic", "kind_of_order_is_decided_in_this_method": false}, "notes_on_the_results": {"notes": ["The remaining notes are on the crystal's structure and ground state.", "Started from a learned potential's guess instead, DFT relaxes the crystal into another form, with space group C2/c and 16.94 Å³ per atom, which is 7 meV per atom lower, and which the energy above the hull doesn't count.", "The magnetic order is undecided, since the lowest states are too close to rank with confidence.", "A U works against bonds between atoms of Mo or W, and favours moments in their place. In this crystal, atoms of Mo or W have moments, and their polyhedra share edges or faces. Not all such neighbours really bond. But if these do, their moments, their couplings and the gap may be false, and a form with shorter bonds may be more stable. An oxide may also seem much more stable than it is: of 36 with such moments, the U lowered the energy above the hull in 28, and by over 100 meV per atom in 11.", "The crystal comes out as a metal with its U, which suits insulators: a U favours moments, and an order of charges or orbitals that would open a gap can be missed."]}, "run_times": {"this_property": ["Our DFT code, r²SCAN+U single point with Bader charges (38 atoms, 144 k-points, spin-polarised): 7.2 min on 16 vCPUs (Intel Xeon)."]}}